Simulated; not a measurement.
{"film": "amorphous Sc₂O₃", "guest": "Al", "method": "Plane-wave PAW DFT in our DFT code, at Γ, in fixed periodic cells with one added atom of the guest. Many starts were proposed by a learned potential, and r²SCAN found every structure here, with a cutoff of 330 eV, coarse grids and a held total spin. Energies are single points at those structures, with a free spin and the program's search for lower electronic states, in r²SCAN, r²SCAN+rVV10 and PBEsol at 570 eV, and in HSE06 and DD-PBE0 at 510 eV. (The cutoffs are smooth, and the program's warnings quote their upper ends, 10% higher.) Another method may prefer another site, spin or path than r²SCAN's. DD-PBE0 is PBE0 with 1/ε∞ of exact exchange, here 0.23. A full shell with a wide gap was tested for a magnetic state only in r²SCAN. There is no spin–orbit coupling, and no thermal or zero-point term. A cell's highest filled and lowest empty Kohn–Sham levels are given where they lie at the guest, shifted for its images, which can put them outside the gap.", "cells": "The film is modelled by 6 periodic cells, with no surface, which were chosen from 11 for a low energy and a wide gap. First the learned potential PET-MAD-S 1.6 quenched them from the melt at a median rate of about 300 K/ps, with springs to keep hot anions from pairing. r²SCAN, in an earlier build of our DFT code, then aged each by keeping whichever of over 100 local disturbances lowered it, and r²SCAN+rVV10 relaxed it to zero stress. This record uses 1 of them. Cell 1 is left out, as its film partly crystallised during the searches.", "check_against_measurements": "We found no measured energy of solution or charge level to check these against. Ten ions' bonds in silica, two silicate glasses and As₂Se₃ were a mean of 3.7% from those in X-ray absorption, and mostly too long, which missed our mark of 3%. The measured ions have compensating charges nearby, which these lack, and six are in a glass of another composition.", "known_errors": "Cells scatter by a median 0.14 eV, and in 10 trials another seed's first search moved the stablest energy by a mean of 0.15 eV (each about 6% of a typical one), and at worst by 0.65 eV. In cells four times as large, 9 energies at charge +1 moved by a mean of 0.02 eV (about 1%), 16 at +2 by 0.10 eV (2%), and 10 at higher charges by 0.25 eV (5%), and at worst by 0.53 eV. About a tenth of charged sites have a potential that is centred away from the guest, and can be further off. VASP's r²SCAN, at the same structures, differed from 21 energies of solution by a mean of 0.04 eV (1.5%). A search twice as hard found a site over 0.1 eV lower for 16 of 81 charges, and ended that much higher for 3. Real films have rarer and deeper sites, and other defects, than a few small cells do, and their density may differ.", "film_alone": {"atoms_in_a_cell": {"O": 63, "Sc": 42}, "density_g_per_cm3": 3.86, "r²SCAN_permittivity_at_Γ_as_a_median_of_three_cells": {"static": 20.17, "optical": 4.29}, "gap_at_Γ_eV": {"r²SCAN": 4.41, "r²SCAN+rVV10": 4.39, "PBEsol": 3.89, "HSE06": 5.64, "DD-PBE0": 6.2}}, "definitions": "An energy of solution is that of moving one atom from its own crystal (fcc Al, relaxed in each semilocal method on a dense mesh), or from the vacuum, to the lowest site found in a cell. Any electrons go to or from the middle of that method's gap. A real contact sets another Fermi level, and each eV higher adds the charge × 1 eV, so a negative energy needn't mean that the metal dissolves. A charge is the whole cell's, and needn't be the guest's oxidation state. Its images are corrected by Kumagai and Oba's scheme. Charges from 0 to +3 were tried. A learned potential relaxed over 100 starts in a cell, in its voids and its bonds, and at each charge r²SCAN relaxed the lowest few and some others. In cell 2 r²SCAN also started from low sites found there for Co, Rh and Ni. The guest replaces no atom, so a slow reaction with the film could end lower. A charge has values only if r²SCAN leaves no loose electron, hole or spin in the film in at least half of the cells, though the film's own bonds may take up or give a pair of electrons. A level under 0 or over the gap lies in a band. Two of the film's atoms count as bonded up to 0.33 Å over their covalent radii's sum, unless both are Si, Ge, B or P and they share two or more N, O or C neighbours. A bond is listed as broken or made only if their distance also changes by over 0.5 Å, and a metal's contacts with metals, Si or Ge aren't listed.", "stablest_charge_at_mid-gap": {"r²SCAN": "+3", "r²SCAN+rVV10": "+3", "PBEsol": "+3", "HSE06": "+3", "DD-PBE0": "+3"}, "its_mean_energy_of_solution_eV": {"from_its_crystal": {"r²SCAN": -3.1, "r²SCAN+rVV10": -3.22, "PBEsol": -2.83}, "from_the_free_atom": {"r²SCAN": -6.69, "r²SCAN+rVV10": -6.96, "PBEsol": -6.64, "HSE06": -6.71, "DD-PBE0": -6.67}}, "references'_moments_μB": {"the_free_atom": 1.0}, "mean_charge_levels_over_the_valence_edge_eV": {"r²SCAN": {"+3/+1": 3.48}, "r²SCAN+rVV10": {"+3/+1": 3.46}, "PBEsol": {"+3/+1": 3.04}, "HSE06": {"+3/+1": 4.2}, "DD-PBE0": {"+3/+1": 4.47}}, "methods_agree_on": {"the_stablest_charge": true, "the_sign_from_its_crystal": true, "the_sign_from_the_free_atom": true}, "by_charge": {"+1": {"mean_from_its_crystal_eV": {"r²SCAN": -0.54, "r²SCAN+rVV10": -0.69, "PBEsol": -0.65}, "mean_from_the_free_atom_eV": {"r²SCAN": -4.13, "r²SCAN+rVV10": -4.43, "PBEsol": -4.46, "HSE06": -3.96, "DD-PBE0": -3.93}, "r²SCAN_lowest_sites": {"cell 2": {"from_its_crystal_eV": -0.54, "charge_correction_in_that_eV": 0.08, "film's_bonds_changed": {"broken": {"Sc–O": 4}, "made": {"Sc–O": 6}}, "neighbours_Å": "O 1.75, O 1.76, O 1.87", "guest's_Bader_charge_e": 1.47, "cell's_moment_μB": 0, "atoms_within_3.6_Å_of_the_guest_xyz": "O -1.17 -0.04 -1.30; O 1.44 0.76 -0.68; O 0.89 -1.61 0.30; O -2.14 -0.98 1.07; Sc -0.31 -1.73 2.13; Sc -2.70 0.74 -0.01; Sc 2.29 -0.99 -1.37; Sc 1.64 2.02 1.16; O 0.26 3.34 0.36; O -2.35 2.65 -0.11; Sc -1.14 2.81 1.90; Sc 1.90 1.94 -2.34"}}}, "+3": {"mean_from_its_crystal_eV": {"r²SCAN": -3.1, "r²SCAN+rVV10": -3.22, "PBEsol": -2.83}, "mean_from_the_free_atom_eV": {"r²SCAN": -6.69, "r²SCAN+rVV10": -6.96, "PBEsol": -6.64, "HSE06": -6.71, "DD-PBE0": -6.67}, "r²SCAN_lowest_sites": {"cell 2": {"from_its_crystal_eV": -3.1, "charge_correction_in_that_eV": 0.85, "film's_bonds_changed": {"broken": {"Sc–O": 3}, "made": {"Sc–O": 2}}, "neighbours_Å": "O 1.74, O 1.76, O 1.77, O 1.83", "guest's_Bader_charge_e": 2.56, "cell's_moment_μB": 0, "atoms_within_3.6_Å_of_the_guest_xyz": "O -0.30 1.69 0.27; O -0.96 -0.85 1.22; O -0.39 -0.55 -1.63; O 1.60 -0.67 0.59; Sc 0.81 -0.64 2.63; Sc -2.20 0.38 -2.30; Sc 0.98 0.82 -2.95; Sc -2.40 -2.14 0.63; Sc 2.01 -2.65 0.06; O 2.62 -0.10 -2.06; Sc 1.10 3.16 0.11; Sc 3.42 0.36 -0.30; O -0.23 0.90 3.35; O 2.76 2.07 0.53; O -2.95 1.62 -0.93; O -3.29 -1.06 -0.88; Sc -2.05 0.22 2.92; Sc -0.96 -2.59 -2.28; Sc -2.05 2.94 0.34"}}}}, "charges_with_no_value": {"0": "In r²SCAN an electron lies in the film, away from the guest, in most or all of the cells.", "+2": "In r²SCAN an electron lies in the film, away from the guest, in most or all of the cells."}, "run_times": ["the guest's starting places, by geometry alone: 5 s on 4 vCPUs (AMD EPYC).", "relaxations with a learned potential, and not DFT, 8 runs (106 atoms): 7 to 21 s each on one shared H100.", "relaxations at each charge, in r²SCAN at the searches' cutoff, in our DFT code (106 atoms): 827 s on 8 vCPUs (AMD EPYC).", "relaxations at each charge, in r²SCAN at the searches' cutoff, in our DFT code, 3 runs (106 atoms): 193 to 484 s each on 4 vCPUs (AMD EPYC).", "single points in r²SCAN, then r²SCAN+rVV10, then PBEsol, with the search for lower states, in our DFT code, 4 runs (105 to 106 atoms): 104 to 350 s each on 8 vCPUs (AMD EPYC, Intel Xeon).", "single points in HSE06, then DD-PBE0, with the search for lower states, in our DFT code, 2 runs (105 to 106 atoms): 17 to 39 s each on one H200.", "relaxations of the film with the guest taken out, in r²SCAN at the searches' cutoff, in our DFT code (105 atoms): 258 s on 4 vCPUs (AMD EPYC).", "single points in r²SCAN, with the search for lower states, in our DFT code (105 atoms): 267 s on 8 vCPUs (AMD EPYC).", "single points in HSE06, then DD-PBE0, with the search for lower states, in our DFT code, 2 runs (106 atoms): 160 to 760 s each on 16 vCPUs (AMD EPYC, Intel Xeon).", "the free atom in r²SCAN, in our DFT code (1 atoms): 227 s on 8 vCPUs (AMD EPYC).", "the free atom in r²SCAN+rVV10, in our DFT code (1 atoms): 298 s on 8 vCPUs (AMD EPYC).", "the free atom in PBEsol, in our DFT code (1 atoms): 52 s on 8 vCPUs (AMD EPYC).", "the free atom in HSE06, in our DFT code (1 atoms): 107 s on 8 vCPUs (AMD EPYC).", "the free atom in DD-PBE0, in our DFT code (1 atoms): 117 s on 8 vCPUs (AMD EPYC).", "the guest's own crystal, relaxed in r²SCAN, in our DFT code (1 atoms): 9 s on 8 vCPUs (AMD EPYC).", "the guest's own crystal, relaxed in r²SCAN+rVV10, in our DFT code (1 atoms): 8 s on 8 vCPUs (AMD EPYC).", "the guest's own crystal, relaxed in PBEsol, in our DFT code (1 atoms): 6 s on 8 vCPUs (AMD EPYC)."]}